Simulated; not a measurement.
{"formula": "MgGaIO6", "space_group": "P-31c", "property": "Bader charges", "method": {"name": "r²SCAN, with Bader's analysis of the density", "program": "our DFT code", "known_error": "In our tests on over 100 crystals, our DFT code's and VASP's mean charges of an element differed by 0.01 e in the median, and by about 0.3 e at most, in perchlorates, where our DFT code's match a calculation with all the electrons."}, "notes": ["A Bader charge is not an oxidation state: in a salt it's usually smaller, and in an alloy it also counts how the atoms share the space.", "Our own script averages the atoms' charges, and gives any maximum of the density on a bond between two like atoms of a non-metal or metalloid to those atoms.", "The values leave out spin–orbit coupling.", "The remaining notes are on the crystal's structure and ground state.", "The gap in r²SCAN is typically 20 to 30% too narrow, by our tests."], "values": {"mean_charges_e": {"Mg": 1.79, "Ga": 2.03, "I": 3.67, "O": -1.25}, "mean_basin_volumes_Å3": {"Mg": 5.1, "Ga": 6.8, "I": 8.2, "O": 13.0}}, "structure": {"cell": {"a": 5.01, "c": 9.053}, "sites": [["Mg", "2b", 0, 0, 0], ["Ga", "2c", "1/3", "2/3", 0.25], ["I", "2d", "2/3", "1/3", 0.25], ["O", "12i", 0.0144, 0.362, 0.6344]], "relaxed_in": "r²SCAN", "starting_structure": "a calculated one from the Alexandria database"}, "ground_state": {"method": "r²SCAN", "program": "our DFT code", "energy_above_hull_meV_per_atom": 0, "magnetic_order": "none"}, "run_times": {"this_property": ["Our DFT code, r²SCAN single point with Bader charges (18 atoms, 256 k-points): 29 s on 4 vCPUs (Intel Xeon)."]}}